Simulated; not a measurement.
{"formula": "NaBa2CeSe4", "space_group": "P2/m", "property": "relaxed structure and formation energy", "method": {"name": "r²SCAN+rVV10", "program": "dft"}, "notes": ["A learned potential took the relaxation's first steps, and DFT finished it. No distortion of lower symmetry was looked for, except any that an order of spins or orbitals brings, so the crystal may be unstable against one.", "The hull is built from a list of measured and predicted phases of these elements, in the same method. Most of those were relaxed by a learned potential and then loosely by DFT, which in a few left the potential's cell as it was.", "A label such as Ba1 counts that element's sites, in the structure's order.", "The formation energy is relative to bcc Na, bcc Ba, fcc Ce and trigonal Se.", "Our list of phases has no other structure of this formula, so none was compared.", "r²SCAN leaves the 4f electron of trivalent Ce at the Fermi level, which can make an insulator a metal. A partly filled 4f shell has several states in r²SCAN, and a calculation can end in one that is up to 0.1 eV per atom above the lowest.", "Beside the open 4f shell of trivalent Ce, Eu or Yb, the gap in r²SCAN+rVV10 usually opens at the 4f levels, and was 4 to 8 times too narrow in our tests on five oxides.", "r²SCAN+rVV10 can choose the wrong magnetic order, or give one to a crystal that really has none.", "The moment on Ce is the spin alone, without the orbital moment, which opposes the spin and is usually larger."], "caution": "Some of these results are doubtful; see the notes after them.", "values": {"formation_energy_eV_per_atom": -2.119, "energy_above_hull_meV_per_atom": 53, "cohesive_energy_eV_per_atom": 4.71, "band_gap_eV": 0.61, "gap_is_direct": false, "least_direct_gap_eV": 0.65, "density_g_per_cm3": 4.96, "volume_Å3_per_atom": 31.54, "magnetic_order": "ferromagnetic", "kind_of_order_is_decided_in_this_method": false, "net_moment_μB_per_formula_unit": 1.0, "dimensions_of_bonding": 3, "is_polar": false, "nearest_neighbours_Å": {"Ce–Se": 2.98, "Na–Se": 3.06, "Ba–Se": 3.22}, "neighbours": {"Na": "6 Se (2 at 3.06 and 4 at 3.13 Å) [NaSe₆ octahedron, angles 85 to 95°]", "Ba1": "6 Se (2 at 3.29 and 4 at 3.30 Å) [BaSe₆ octahedron, angles 86 to 94°]", "Ba2": "6 Se (2 at 3.22 and 4 at 3.23 Å) [BaSe₆ octahedron, angles 85 to 95°]", "Ce": "6 Se (2 at 2.98 and 4 at 3.05 Å) [CeSe₆ octahedron, angles 85 to 95°]", "Se1": "2 Ce at 3.05 Å, 1 Na at 3.06 Å and 3 Ba (1 at 3.22 and 2 at 3.30 Å)", "Se2": "1 Ce at 2.98 Å, 2 Na at 3.13 Å and 3 Ba (2 at 3.23 and 1 at 3.29 Å)"}, "lowest_mixture_of_other_formulas": [{"formula": "BaSe", "space_group": "Fm-3m", "share_of_atoms": 0.5, "formation_energy_eV_per_atom": -2.395, "structure_is_from": "the Materials Project"}, {"formula": "NaCeSe2", "space_group": "R-3m", "share_of_atoms": 0.5, "formation_energy_eV_per_atom": -1.948, "structure_is_from": "the Materials Project"}], "energy_above_that_mixture_meV_per_atom": 53}, "structure": {"cell": {"a": 7.719, "b": 4.493, "c": 7.689, "beta": 108.92}, "sites": [["Na", "1a", 0, 0, 0], ["Ba", "1e", 0.5, 0.5, 0], ["Ba", "1g", 0.5, 0, 0.5], ["Ce", "1f", 0, 0.5, 0.5], ["Se", "2m", 0.2246, 0, 0.7368], ["Se", "2n", 0.2296, 0.5, 0.2549]], "relaxed_in": "r²SCAN+rVV10", "before_relaxation": {"source": "a calculated one from the Alexandria database", "space_group": "P2/m", "cell": {"a": 7.77, "b": 4.532, "c": 7.772, "beta": 108.95}, "sites": [["Na", "1a", 0, 0, 0], ["Ba", "1e", 0.5, 0.5, 0], ["Ba", "1g", 0.5, 0, 0.5], ["Ce", "1f", 0, 0.5, 0.5], ["Se", "2m", 0.2231, 0, 0.7344], ["Se", "2n", 0.2279, 0.5, 0.2573]]}}, "notes_on_the_results": {"notes": ["Another state ties with parallel spins, which are shown by convention.", "The lowest orders that were compared lie within 1 meV per magnetic atom of each other, so in this method the crystal would order only below about 10 K, if at all, unless other pairs of spins couple more strongly.", "Through its 6 Se, Na shares edges with 2 Na, 6 Ba and 4 Ce, and corners with 6 Ba. Through its 6 Se, Ba1 shares edges with 4 Na, 6 Ba and 2 Ce, and corners with 6 Ce. Through its 6 Se, Ba2 shares edges with 2 Na, 6 Ba and 4 Ce, and corners with 6 Na. Through its 6 Se, Ce shares edges with 4 Na, 6 Ba and 2 Ce, and corners with 6 Ba.", "The magnetic order is undecided, since the lowest states are too close to rank with confidence.", "The gap depends on the order: in r²SCAN+rVV10 and on the same k-points, another state, with opposed spins and no net moment, has a gap that is 0.07 eV wider.", "The band gap is indirect, from the zone-boundary point k = (0, 0.5, 0) to Γ. Both edges of the gap belong to the majority spin. The least direct gap within one spin lies at Γ. Here k is in the reciprocal axes of the conventional cell."], "on_the_method": {"known_error": "On compounds with a large volume per atom in our tests, it missed measured formation enthalpies by 0.06 eV per atom and volumes by 1.7% on average. Its competing phases and elements may have used any of our builds. Put on one zero, their energies agreed within 0.13 meV per atom in nine of ten, but about one magnetic run in fifty ended in another state."}}, "run_times": {"relaxation_and_ground_state": ["The learned potential PET-MAD, first guess at the structure, which DFT may not use (8 atoms): 13 s on 4 vCPUs (AMD EPYC).", "r²SCAN+rVV10 single point, 6 runs (8 atoms, spin-polarised): from 42 s (60 k-points, light settings) to 65 s (36 k-points) on 4 vCPUs (Intel Xeon), summing to 5.1 min.", "r²SCAN+rVV10 single point, 10 runs (spin-polarised): from 13 s (16 atoms, 30 k-points, light settings) to 1.8 min (16 atoms, 72 k-points) on 16 vCPUs (Intel Xeon), summing to 5.7 min.", "r²SCAN+rVV10 relaxation (8 atoms, 80 k-points, spin-polarised, 5 steps): 81 s on 16 vCPUs (Intel Xeon).", "r²SCAN+rVV10 single point (8 atoms, 54 k-points, light settings): 11 s on 4 vCPUs (Intel Xeon).", "r²SCAN+rVV10 single point with band energies, 2 runs (8 atoms, 144 k-points, spin-polarised): 65 s (bands at 27 k-points) and 91 s (bands at 162 k-points) on 16 vCPUs (Intel Xeon).", "Together these used 2.9 vCPU-hours."]}}